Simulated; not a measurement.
{"material": "amorphous Si₈₁Al₁₉ oxide", "family": "silicate glasses and oxynitrides", "design": {"base": "Si", "second": "Al", "second_percent": 19, "third": null, "third_percent": 0, "fourth": null, "fourth_percent": 0, "nitrogen": 0}, "nominal_atomic_percent": {"Al": 6.54, "O": 65.58, "Si": 27.88}, "method": "One cell of this glass, which learned potentials quenched from the melt and DFT then relaxed. One cell's values scatter about the glass's. Springs kept the hot anions from pairing. So fast a quench leaves more disorder than a real glass has, and the composition may really crystallise or unmix. VASP then calculated the cells in r²SCAN+rVV10 at one k-point, without spin. A cell counts as relaxed if no force is over 0.15 eV/Å. A learned potential proposes how the ions follow a strain or a field, and directions in which it slides are pinned. That can leave one cell's modulus a fifth too high. The moduli are Voigt's averages, an upper bound. Neighbours are counted within 1.32 times the cation's usual distance to its three nearest anions, and their means are over the cations. The mean bond length averages each kind of bond's median. The formation energy is from the elements' crystals and molecules, whose runs had their own cutoff and k-meshes, with no correction. The electrons' responses are plain r²SCAN's. The spectrum is of independent electrons on a finer mesh, with the empty bands raised by HSE06's shift. Tauc's line is fitted where α is 30,000 to 200,000 per cm, and no gap is given where it ends well below the cells' lowest transitions. The index is at 633 nm, from ε∞ in a finite field, with that spectrum's dispersion.", "check_against_measurements": {"summary": "Against measurements on dense films and bulk glasses of oxides and oxynitrides, this method's mean error, and its root-mean-square error in a change, were: density 1% low and 5% (45 cases); Young's modulus 18% low and 21% (29 cases); index 1% high and 3% (34 cases); dielectric constant κ 3% low and 37% (76 cases); Tauc gap 13% low and 23% (31 cases, and 1 with no value). Over amorphous materials of all sorts, they were 1% high and 2% for 50 bond lengths, and 1% high and 13% for 53 coordination numbers. No formation energy or thermal conductivity was compared.", "properties": {"density": {"bar": "met", "least_change_taken_as_resolved": "12%"}, "Young's modulus": {"bar": "missed, with an error in a change of 21% (23% among films), against a bar of 11% and 64% for predicting no change", "least_change_taken_as_resolved": "26%"}, "refractive index": {"bar": "missed, with an error in a change of 4.1% among films, against a bar of 3.5% and 19% for predicting no change", "least_change_taken_as_resolved": "7%"}, "dielectric constant κ": {"bar": "missed, with an error in a change of 37% (45% among films), against a bar of 15% and 90% for predicting no change", "least_change_taken_as_resolved": "45%"}, "Tauc gap": {"bar": "missed, with an error in a change of 23%, against a bar of 9% and 39% for predicting no change", "least_change_taken_as_resolved": "26%"}, "mean bond length": {"bar": "missed, with an error in a change of 2.7% among films, against a bar of 2% and 22% for predicting no change", "least_change_taken_as_resolved": "4%"}, "mean coordination number": {"bar": "missed, with an error in a change of 13% (15% among films), against a bar of 10% and 69% for predicting no change", "least_change_taken_as_resolved": "17%"}}}, "atoms_in_the_cell": {"Al": 8, "O": 68, "Si": 28}, "density_g_per_cm3": 2.308, "youngs_modulus_gpa": 68.742, "mean_coordination": 3.944, "mean_bond_length_angstrom": 1.64, "formation_energy_ev_per_atom": -2.981, "static_dielectric_constant": 4.203, "refractive_index": 1.49, "tauc_gap_ev": 6.588, "bulk_modulus_gpa": 42.414, "shear_modulus_gpa": 27.946, "electronic_dielectric_constant": 2.197, "hse06_gap_between_levels_at_gamma_ev": 6.164, "failures": [], "structure_from_the_learned_potential": {"cubic_cell_side_angstrom": 11.601, "positions_angstrom": {"Al": [[9.676, 3.39, 8.49], [3.318, 3.989, 10.006], [6.148, 6.796, 1.666], [10.623, 6.215, 9.749], [11.269, 1.61, 4.347], [6.073, 1.234, 6.462], [5.066, 9.938, 7.143], [0.76, 6.033, 2.9]], "O": [[3.907, 1.887, 3.083], [0.575, 1.015, 11.23], [7.636, 1.348, 5.735], [5.75, 6.163, 10.482], [3.781, 1.243, 9.666], [11.389, 3.374, 0.605], [2.54, 11.539, 2.097], [2.684, 9.005, 1.555], [7.226, 3.873, 10.421], [10.059, 5.075, 8.134], [1.574, 8.559, 5.983], [8.538, 7.784, 4.949], [1.277, 1.466, 3.823], [2.008, 2.378, 1.407], [4.146, 8.589, 6.665], [6.323, 2.841, 2.677], [10.223, 5.53, 11.31], [1.844, 3.265, 10.521], [9.415, 9.093, 0.275], [2.713, 3.685, 5.855], [10.807, 9.242, 5.126], [7.623, 1.247, 11.056], [0.682, 5.902, 9.41], [5.0, 2.554, 6.27], [5.23, 11.213, 5.85], [4.092, 10.041, 3.619], [3.668, 3.796, 8.327], [0.572, 5.016, 6.526], [4.672, 3.856, 11.113], [1.526, 5.021, 4.042], [9.505, 2.81, 10.059], [8.252, 4.496, 3.245], [0.528, 7.519, 3.678], [3.17, 5.97, 10.287], [9.022, 9.099, 7.126], [7.335, 10.605, 0.887], [1.393, 0.021, 8.92], [8.44, 3.139, 1.001], [2.156, 10.463, 11.058], [7.004, 7.95, 0.692], [10.213, 7.864, 9.65], [5.728, 11.178, 10.488], [10.512, 7.104, 6.585], [6.522, 9.464, 4.484], [2.758, 1.519, 7.229], [6.566, 7.089, 3.301], [2.846, 6.305, 6.062], [5.981, 0.328, 3.51], [2.38, 7.635, 8.337], [8.835, 11.599, 7.568], [1.531, 7.948, 10.873], [8.644, 9.977, 9.566], [4.507, 6.609, 1.09], [9.894, 4.981, 5.233], [6.622, 5.002, 1.135], [5.536, 0.976, 1.058], [1.441, 9.928, 3.774], [10.302, 0.701, 5.405], [6.111, 1.032, 8.224], [10.366, 2.889, 3.699], [4.007, 8.412, 10.878], [11.174, 10.296, 10.333], [8.352, 8.997, 2.667], [6.638, 9.914, 7.836], [10.641, 5.209, 2.543], [4.058, 10.948, 8.314], [0.937, 5.774, 1.18], [9.592, 2.485, 7.105]], "Si": [[11.181, 4.956, 0.863], [0.864, 11.237, 10.432], [9.079, 1.1, 6.403], [1.932, 5.047, 5.586], [5.438, 10.635, 4.301], [6.593, 0.18, 0.118], [4.386, 6.843, 11.114], [2.694, 10.095, 2.773], [9.889, 9.273, 10.335], [2.597, 8.99, 11.532], [2.765, 7.774, 6.751], [8.24, 2.73, 11.033], [2.393, 1.453, 2.655], [7.477, 8.298, 3.843], [9.707, 8.35, 5.913], [8.217, 10.168, 8.015], [1.877, 6.896, 9.672], [3.611, 2.943, 6.96], [1.076, 2.507, 0.096], [5.396, 1.517, 2.581], [6.022, 4.683, 11.123], [5.119, 0.362, 9.249], [9.795, 4.365, 3.728], [8.017, 9.131, 1.085], [0.69, 8.778, 4.64], [10.66, 5.523, 6.567], [7.42, 3.821, 2.06], [2.827, 0.569, 8.498]]}}, "structure_relaxed_by_dft": {"cubic_cell_side_angstrom": 11.456, "positions_angstrom": {"Al": [[9.626, 3.307, 8.392], [3.277, 3.91, 9.817], [6.036, 6.655, 1.674], [10.41, 6.107, 9.613], [11.121, 1.576, 4.277], [6.017, 1.214, 6.394], [4.992, 9.809, 7.091], [0.737, 6.015, 2.79]], "O": [[3.883, 1.904, 3.113], [0.564, 0.997, 11.149], [7.573, 1.266, 5.661], [5.719, 6.065, 10.28], [3.677, 1.282, 9.545], [11.223, 3.322, 0.627], [2.575, 11.452, 2.001], [2.674, 8.906, 1.51], [7.217, 3.779, 10.252], [9.898, 5.01, 8.052], [1.576, 8.55, 5.861], [8.402, 7.616, 5.003], [1.257, 1.485, 3.73], [2.07, 2.445, 1.347], [4.124, 8.442, 6.595], [6.286, 2.813, 2.724], [9.968, 5.424, 11.16], [1.771, 3.237, 10.311], [9.342, 8.952, 0.373], [2.704, 3.616, 5.647], [10.619, 9.165, 5.058], [7.582, 1.164, 10.921], [0.617, 5.78, 9.317], [4.998, 2.551, 6.119], [5.132, 11.091, 5.817], [4.003, 9.904, 3.609], [3.615, 3.781, 8.134], [0.582, 4.887, 6.454], [4.644, 3.752, 10.902], [1.443, 4.958, 3.918], [9.499, 2.685, 9.945], [8.135, 4.522, 3.209], [0.513, 7.48, 3.593], [3.133, 5.866, 10.1], [8.926, 9.007, 7.122], [7.22, 10.437, 0.954], [1.295, 0.091, 8.77], [8.377, 3.061, 1.016], [2.187, 10.358, 10.842], [6.922, 7.799, 0.722], [10.045, 7.761, 9.54], [5.608, 11.023, 10.396], [10.472, 7.047, 6.562], [6.408, 9.299, 4.528], [2.744, 1.493, 7.055], [6.421, 6.943, 3.318], [2.784, 6.241, 5.903], [5.936, 0.285, 3.477], [2.274, 7.526, 8.189], [8.768, 0.045, 7.581], [1.513, 7.849, 10.725], [8.491, 9.875, 9.568], [4.422, 6.479, 1.038], [9.758, 4.973, 5.188], [6.543, 4.909, 1.087], [5.48, 1.006, 1.06], [1.347, 9.909, 3.655], [10.215, 0.611, 5.333], [6.017, 1.069, 8.158], [10.188, 2.854, 3.68], [4.002, 8.309, 10.68], [11.04, 10.153, 10.237], [8.245, 8.829, 2.73], [6.545, 9.833, 7.801], [10.49, 5.18, 2.497], [3.963, 10.811, 8.235], [0.889, 5.746, 1.074], [9.55, 2.47, 6.968]], "Si": [[10.987, 4.905, 0.831], [0.851, 11.116, 10.296], [9.015, 1.057, 6.333], [1.893, 4.966, 5.445], [5.353, 10.484, 4.288], [6.515, 0.153, 0.147], [4.352, 6.732, 10.916], [2.647, 10.014, 2.706], [9.759, 9.147, 10.275], [2.599, 8.888, 11.343], [2.711, 7.686, 6.627], [8.216, 2.639, 10.902], [2.397, 1.498, 2.596], [7.35, 8.124, 3.888], [9.589, 8.249, 5.905], [8.119, 10.076, 8.006], [1.814, 6.779, 9.534], [3.592, 2.915, 6.778], [1.067, 2.504, 0.083], [5.354, 1.508, 2.594], [5.99, 4.585, 10.922], [5.018, 0.382, 9.168], [9.666, 4.348, 3.698], [7.925, 8.977, 1.148], [0.647, 8.746, 4.546], [10.548, 5.458, 6.516], [7.35, 3.775, 2.043], [2.75, 0.589, 8.356]]}}, "run_times": ["melt and quench on the learned potential PET-MAD-S 1.6, 2 runs (96 to 99 atoms): 3,146 to 7,463 s each on 4 vCPUs (AMD EPYC, Intel Xeon).", "r²SCAN+rVV10 relaxation in VASP, 6 runs (96 to 104 atoms): 223 to 570 s each on 16 vCPUs (AMD EPYC, Intel Xeon).", "r²SCAN response to a field in VASP, 4 runs (96 to 104 atoms): 794 to 1,587 s each on 16 vCPUs (AMD EPYC, Intel Xeon).", "r²SCAN+rVV10 force constants in VASP, 4 runs (96 to 104 atoms): 397 to 493 s each on 16 vCPUs (AMD EPYC, Intel Xeon).", "r²SCAN+rVV10 elastic constants in VASP, 6 runs (96 to 104 atoms): 778 to 1,236 s each on 16 vCPUs (AMD EPYC, Intel Xeon).", "HSE06 levels in VASP, 4 runs (96 to 104 atoms): 113 to 127 s each on 16 vCPUs (AMD EPYC, Intel Xeon).", "r²SCAN optical spectrum in VASP, 4 runs (96 to 104 atoms): 377 to 621 s each on 16 vCPUs (AMD EPYC, Intel Xeon).", "r²SCAN response to a field in VASP (again, by damped steps, as the Born charges had missed their sum rule), 3 runs (96 to 104 atoms): 963 to 1,888 s each on 16 vCPUs (AMD EPYC, Intel Xeon).", "melt and quench on the learned potential PET-MAD-S 1.6 (with VASP's single points, to correct its pressure), 4 runs (96 to 104 atoms): 5,120 to 9,640 s each on 4 vCPUs (AMD EPYC)."]}